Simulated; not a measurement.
{"formula": "MgMo2O2(PO4)2", "space_group": "P1", "property": "electronic permittivity and Born charges", "method": {"name": "HSE06 perturbation theory, with the ions held, on the structure from r²SCAN+U (U = 2.7 eV on Mo), in its magnetic order", "program": "dft", "known_error": "In our tests of HSE06 on 15 magnetic insulators, beside four in which it gave no value or didn't finish, the electronic permittivity was typically 6% from the measured one, and no crystal's mean error was much over 10%, except in two compounds of Eu, whose values were 20 and 51% too high, but no tested crystal had a moment on a 4d or 5d metal."}, "notes": ["The indices and the reflectance, at normal incidence, hold well below the gap and above the vibrations, and the polarisability is by Clausius and Mossotti's relation. A single permittivity is a mean over directions, and the single index and the reflectance follow from the mean electronic permittivity. The principal indices are listed lowest first, and the birefringence is their spread.", "Tensors have x along a and y in the plane of a and b, and a Born tensor is that of the atom at its site's listed position, with a row for each direction of the field. An element's sites are numbered in the structure's order.", "The structure's stability wasn't tested in HSE06.", "The remaining notes are on the crystal's structure and ground state.", "The gap in r²SCAN+U may be too narrow, but a U on Mo or W can also open a gap in a crystal that is really a metal.", "r²SCAN+U can choose the wrong magnetic order, or give one to a crystal that really has none."], "caution": "Some of these results are doubtful; see the notes after them.", "structure": {"cell": {"a": 5.309, "b": 5.491, "c": 7.296, "alpha": 108.14, "beta": 107.54, "gamma": 96.33}, "sites": [["Mg", "1a", 0, 0, 0], ["Mo", "1a", 0.7391, 0.3769, 0.7316], ["Mo", "1a", 0.7425, 0.4091, 0.2429], ["P", "1a", 0.072, 0.0204, 0.4823], ["P", "1a", 0.419, 0.7615, 0.9899], ["O", "1a", 0.0515, 0.725, 0.3742], ["O", "1a", 0.118, 0.6612, 0.8507], ["O", "1a", 0.3581, 0.1517, 0.6306], ["O", "1a", 0.4219, 0.0565, 0.0945], ["O", "1a", 0.4834, 0.6181, 0.1412], ["O", "1a", 0.6244, 0.7365, 0.8784], ["O", "1a", 0.6802, 0.4415, 0.4735], ["O", "1a", 0.8385, 0.3016, 1.0019], ["O", "1a", 0.8817, 0.0517, 0.6061], ["O", "1a", 0.9902, 0.1339, 0.3049]], "relaxed_in": "r²SCAN+U (U = 2.7 eV on Mo)", "starting_structure": "a calculated one from the Materials Project"}, "values": {"electronic_permittivity": 4.89, "refractive_index": 2.21, "principal_refractive_indices": [1.768, 1.82, 2.867], "birefringence": 1.099, "reflectance_below_the_gap": 0.142, "electronic_polarisability_Å3_per_formula_unit": 25.3, "electronic_permittivity_tensor": [[3.64, 0.61, -1.39], [0.61, 3.97, -1.57], [-1.39, -1.57, 7.05]], "born_charges_e": [{"site": "Mg", "mean": 2.25, "tensor": [[2.43, -0.31, -0.22], [-0.07, 2.03, -0.08], [-0.19, 0.43, 2.29]]}, {"site": "Mo1", "mean": 3.1, "tensor": [[4.07, 0.13, 0.3], [0.39, 2.83, 0.82], [-0.23, 0.94, 2.39]]}, {"site": "Mo2", "mean": 5.59, "tensor": [[4.31, 0.11, -1.05], [0.9, 5.7, -0.53], [-1.43, -0.67, 6.75]]}, {"site": "P1", "mean": 3.81, "tensor": [[4.03, 0.71, 1.52], [-0.44, 4.57, 1.31], [0.01, -0.09, 2.81]]}, {"site": "P2", "mean": 4.53, "tensor": [[4.17, -0.17, 0.31], [-0.37, 4.49, -0.63], [-0.13, -0.62, 4.95]]}, {"site": "O1", "mean": -2.03, "tensor": [[-1.35, -0.87, -0.57], [-0.6, -3.63, -1.55], [0.03, -0.36, -1.1]]}, {"site": "O2", "mean": -1.94, "tensor": [[-2.44, -0.33, -0.84], [-0.15, -1.36, -0.21], [-1.49, -0.72, -2.03]]}, {"site": "O3", "mean": -1.93, "tensor": [[-3.21, -1.07, -1.64], [-1.07, -1.51, -0.85], [-0.28, -0.09, -1.07]]}, {"site": "O4", "mean": -2.05, "tensor": [[-1.67, -0.12, -0.17], [-0.11, -2.62, -0.73], [-0.18, -1.14, -1.86]]}, {"site": "O5", "mean": -2.2, "tensor": [[-1.33, 0.57, -0.41], [1.03, -3.05, 1.33], [-0.96, 2.04, -2.21]]}, {"site": "O6", "mean": -1.96, "tensor": [[-2.44, 0.43, 0.75], [-0.03, -1.42, -0.1], [1.27, -0.77, -2.03]]}, {"site": "O7", "mean": 0.09, "tensor": [[-0.67, 0.29, -0.58], [0.03, -0.18, -1.08], [-0.02, -0.97, 1.12]]}, {"site": "O8", "mean": -3.86, "tensor": [[-2.34, -0.32, 2.41], [-0.93, -1.94, 2.37], [3.13, 1.55, -7.29]]}, {"site": "O9", "mean": -1.65, "tensor": [[-2.09, 0.3, 0.65], [0.88, -1.66, -0.64], [0.38, 0.07, -1.21]]}, {"site": "O10", "mean": -1.74, "tensor": [[-1.48, 0.66, -0.47], [0.52, -2.24, 0.57], [0.08, 0.4, -1.5]]}]}, "ground_state": {"method": "r²SCAN+U", "program": "dft", "energy_above_hull_meV_per_atom": 38, "magnetic_order": "antiferromagnetic"}, "notes_on_the_results": {"notes": ["Those differ slightly, which adds to the error of any difference between the runs, and can by itself fail a check.", "The field's k-mesh was a little too coarse. So HSE06's response is corrected by half of the change that PBEsol+U shows from that mesh to a converged one, since HSE06's electronic permittivity changed by about that share in our tests. Uncorrected, the mean electronic permittivity is 4.84.", "Where the gap without exact exchange is narrow or closed, as it is here, HSE06's electronic permittivity can be far off.", "The remaining notes are on the crystal's structure and ground state.", "Started from a learned potential's guess instead, DFT relaxes the crystal into another form, with space group P1 and 12.37 Å³ per atom, which is 6 meV per atom lower, and which the energy above the hull doesn't count."]}, "run_times": {"this_property": ["HSE06 single point (30 atoms, 3×3×3 k-mesh, spin-polarised): 9.2 min on 16 vCPUs (Intel Xeon).", "HSE06 DFPT permittivity and Born charges with their ground state (30 atoms, 3×3×3 k-mesh, spin-polarised): 76 min on 32 vCPUs (Intel Xeon).", "PBEsol+U single point, 3 runs (30 atoms, spin-polarised): from 19 s (36 k-points) to 81 s (120 k-points) on 16 vCPUs (Intel Xeon), summing to 2.0 min.", "PBEsol+U search for the lowest filling of the orbitals (30 atoms, 8 k-points, spin-polarised, light settings): 46 s on 4 vCPUs (Intel Xeon).", "PBEsol+U single point with band energies, 2 runs (30 atoms, 120 k-points, spin-polarised): 50 s (bands at 24 k-points) and 84 s (bands at 130 k-points) on 16 vCPUs (Intel Xeon).", "PBEsol+U DFPT permittivity and Born charges with their ground state (30 atoms, 3×3×3 k-mesh, spin-polarised): 5.0 min on 16 vCPUs (Intel Xeon).", "PBEsol+U DFPT permittivity and Born charges with their ground state (30 atoms, 64 k-points, 216-point k-mesh for the density and further k-points of its own for the field's response, spin-polarised): 11 min on 32 vCPUs (Intel Xeon).", "Together these used 51 vCPU-hours."]}}